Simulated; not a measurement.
{"formula": "Sc3Mn7B2", "space_group": "R-3m", "property": "orbital make-up of the electronic states", "method": {"name": "r²SCAN, with Löwdin's projections of the states", "program": "our DFT code", "known_error": "In our tests on 61 crystals, our DFT code and VASP agreed within 0.05 eV on a centre and 1 point on a share nine times in ten, but another choice of orbitals often changes a share by 10 to 60% of itself, and typically moves a centre by 0.1 eV, or by 0.3 for an early metal's d and 0.7 for a metal's p."}, "notes": ["Our DFT code projects the states on free atoms' orbitals, made orthogonal by Löwdin's method, and our own script averages over energy, so counts and shares are approximate.", "A shell's centre is the mean energy of the middle 80% of its filled states, over all its element's atoms, and its marks are the means around their 10% and 90% points. Its count includes its share of the bonds, so a formally empty shell has one too.", "Energies are from the Fermi level, and states are counted down to −12 eV, or −17 for Sc 3d and B 2p. A shell may have gaps between its marks, so its centre is a mean and needn't be a level. Weight in a distant band can pull a mark far out, and the centre too.", "Densities of states are of both spins, and are converged to about 5%, except beside narrow peaks and in dips. Those at the Fermi level are averaged over about 0.1 eV, so beside a steep edge they take in its tail.", "The rest of the states lies in shells that aren't named, such as most elements' outer s, or in no orbital, as between the atoms. Most metals' empty p shells aren't projected on, so their neighbours' counts and shares take in part of that weight.", "The d shell of Sc is wide enough to take in part of the neighbours' states, so its weight in the filled states and at the Fermi level can be too high.", "The remaining notes are on the crystal's structure and ground state.", "r²SCAN can give a metal moments that are too large, or that the real one lacks, and can choose the wrong order.", "r²SCAN's large moments on Mn made several metals' volumes over 5% too large in our tests."], "caution": "The crystal's structure or ground state is in some doubt; see the notes after the results.", "values": {"filled_shells": {"Sc 3d": {"electrons_per_atom": 1.9, "centre_eV": -1.57, "lower_mark_eV": -4.0, "upper_mark_eV": -0.2}, "Mn 3d": {"electrons_per_atom": 5.7, "centre_eV": -2.51, "lower_mark_eV": -4.1, "upper_mark_eV": -0.7}, "B 2p": {"electrons_per_atom": 2.8, "centre_eV": -3.45, "lower_mark_eV": -5.6, "upper_mark_eV": -0.9}}, "states_at_the_fermi_level_per_eV_per_atom": 0.61, "mean_states_per_eV_per_atom_in_ranges_from_the_fermi_level": {"−1.5 to 0 eV": 0.86, "−0.3 to 0 eV": 0.85, "0 to 0.3 eV": 0.55, "0 to 1.5 eV": 0.86}, "shares_at_the_fermi_level_percent": {"Mn 3d": 54, "Sc 3d": 30, "B 2p": 3, "the rest": 13}, "states_at_the_fermi_level_per_eV_per_atom_of_its_element": {"Sc 3d": 0.74, "Mn 3d": 0.56, "B 2p": 0.1}}, "structure": {"cell": {"a": 5.172, "c": 21.52}, "sites": [["Sc", "3a", 0, 0, 0], ["Sc", "6c", 0, 0, 0.141], ["Mn", "3b", 0, 0, 0.5], ["Mn", "18h", 0.1641, 0.8359, 0.2634], ["B", "6c", 0, 0, 0.3356]], "relaxed_in": "r²SCAN", "starting_structure": "a calculated one from the Alexandria database"}, "ground_state": {"method": "r²SCAN", "program": "our DFT code", "energy_above_hull_meV_per_atom": 72, "magnetic_order": "antiferromagnetic"}, "notes_on_the_results": {"notes": ["Within 1.5 eV of the Fermi level the density of states, per eV and atom and averaged over about 0.1 eV, is highest (1.48) at +1.20 eV. Within 1.5 eV of the Fermi level it is lowest (0.41) at +0.40 eV.", "The remaining notes are on the crystal's structure and ground state.", "In its magnetic order, a distortion strains the crystal by up to 0.9% and shifts atoms by up to 0.08 Å, which is averaged out in the structure that is given."]}, "run_times": {"this_property": ["Our DFT code, r²SCAN single point with density of states (24 atoms, 196 k-points, 1,568-point k-mesh for the density of states, spin-polarised): 3.7 min on 16 vCPUs (AMD EPYC)."]}}